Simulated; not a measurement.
{"formula": "V12Pt3Al", "space_group": "Pmmm", "property": "relaxed structure and formation energy", "method": {"name": "r²SCAN", "program": "dft", "known_error": "On magnetic metals in our tests, it missed measured formation enthalpies by 0.08 eV per atom and volumes by 2% on average. Its competing phases and elements may have used any of our builds. Put on one zero, their energies agreed within 0.13 meV per atom in nine of ten, but about one magnetic run in fifty ended in another state."}, "notes": ["A learned potential took the relaxation's first steps, and DFT finished it. No distortion of lower symmetry was looked for, except any that an order of spins or orbitals brings, so the crystal may be unstable against one.", "The values with spin–orbit coupling rest on a further run, with no atom moved and the spins started along c. All the others leave it out.", "The hull is built from a list of measured and predicted phases of these elements, in the same method. Most of those were relaxed by a learned potential and then loosely by DFT, which in a few left the potential's cell as it was.", "In our tests the cohesive energies of 22 transition metals missed by 0.4 eV per atom on average, and a compound carries its elements' errors in proportion.", "The states at the Fermi level are averaged over about 0.1 eV.", "A label such as V1 counts that element's sites, in the structure's order.", "The formation energy is relative to bcc V, fcc Pt and fcc Al.", "Our list of phases has no other structure of this formula, so none was compared."], "caution": "Some of these results are doubtful; see the notes after them.", "structure": {"cell": {"a": 4.769, "b": 4.782, "c": 9.579}, "sites": [["V", "2i", 0.2498, 0, 0], ["V", "2j", 0.2515, 0, 0.5], ["V", "2r", 0, 0.5, 0.1211], ["V", "2r", 0, 0.5, 0.3699], ["V", "4v", 0.5, 0.2491, 0.2525], ["Pt", "1f", 0.5, 0.5, 0], ["Pt", "2q", 0, 0, 0.2485], ["Al", "1h", 0.5, 0.5, 0.5]], "relaxed_in": "r²SCAN", "before_relaxation": {"source": "a guess, made by putting other elements into another crystal's structure, and relaxing or resizing it with learned potentials", "space_group": "Pmmm", "cell": {"a": 4.78, "b": 4.785, "c": 9.571}, "sites": [["V", "2i", 0.2499, 0, 0], ["V", "2j", 0.2493, 0, 0.5], ["V", "2r", 0, 0.5, 0.1234], ["V", "2r", 0, 0.5, 0.3731], ["V", "4v", 0.5, 0.2495, 0.2511], ["Pt", "1f", 0.5, 0.5, 0], ["Pt", "2q", 0, 0, 0.2496], ["Al", "1h", 0.5, 0.5, 0.5]]}}, "values": {"formation_energy_eV_per_atom": -0.435, "energy_above_hull_meV_per_atom": 22, "cohesive_energy_eV_per_atom": 5.23, "band_gap_eV": 0.0, "states_at_fermi_level_per_eV_per_atom": 0.96, "unenhanced_sommerfeld_coefficient_mJ_per_K2_per_mol_of_atoms": 2.25, "density_g_per_cm3": 9.3, "volume_Å3_per_atom": 13.65, "magnetic_order": "antiferromagnetic", "kind_of_order_is_decided_in_this_method": false, "net_moment_μB_per_formula_unit": 0.0, "formation_energy_with_spin_orbit_eV_per_atom": -0.444, "band_gap_with_spin_orbit_eV": 0.0, "states_at_fermi_level_with_spin_orbit_per_eV_per_atom": 0.97, "dimensions_of_bonding": 3, "is_polar": false, "nearest_neighbours_Å": {"V–V": 2.32, "V–Pt": 2.65, "V–Al": 2.66}, "neighbours": {"V1 and V3": "10 V (2 at 2.32 to 2.39 and 8 at 2.91 to 2.95 Å) and 4 Pt at 2.65 to 2.68 Å", "V2 and V4": "10 V (2 at 2.37 to 2.49 and 8 at 2.90 to 2.95 Å), 2 Al at 2.67 to 2.69 Å and 2 Pt at 2.66 to 2.69 Å", "V5": "10 V (2 at 2.38 to 2.40 and 8 at 2.90 to 2.95 Å), 1 Al at 2.66 Å and 3 Pt (2 at 2.67 and 1 at 2.70 Å)", "Pt1 and Pt2": "12 V at 2.65 to 2.70 Å [icosahedron]", "Al": "12 V (4 at 2.66, 4 at 2.67 and 4 at 2.69 Å) [icosahedron]"}, "lowest_mixture_of_other_formulas": [{"formula": "V13Pt3", "space_group": "Fm-3", "share_of_atoms": 0.864, "formation_energy_eV_per_atom": -0.419, "structure_is_from": "our own calculations"}, {"formula": "VPt2Al4", "space_group": "R-3m", "share_of_atoms": 0.089, "formation_energy_eV_per_atom": -0.922, "structure_is_by_analogy": true}, {"formula": "V3Al", "space_group": "Fm-3m", "share_of_atoms": 0.047, "formation_energy_eV_per_atom": -0.278, "structure_is_from": "our own calculations"}], "energy_above_that_mixture_meV_per_atom": 22}, "notes_on_the_results": {"notes": ["The relaxed crystal is itself among the listed phases, one built by analogy with a form of V₁₂Au₃Al.", "The magnetic order is undecided, since the lowest states are too close to rank with confidence. DFT often gives a metal weak moments that the real one lacks, so this one's may not be real."]}, "run_times": {"relaxation_and_ground_state": ["The learned potential PET-OMat, first guess at the structure, which DFT may not use (16 atoms): 8 s on 4 vCPUs (Intel Xeon).", "r²SCAN single point, 4 runs (16 atoms): from 14 s (144 k-points, light settings) to 26 s (48 k-points, spin-polarised) on 4 vCPUs (AMD EPYC), summing to 80 s.", "r²SCAN single point, 15 runs: from 11 s (16 atoms, 144 k-points, spin-polarised, light settings) to 7.7 min (16 atoms, 448 k-points, spin-polarised) on 16 vCPUs (AMD EPYC), summing to 12 min.", "r²SCAN relaxation, 2 runs (16 atoms, 180 k-points): 9 s (2 steps) and 17 s (5 steps) on 16 vCPUs (AMD EPYC).", "r²SCAN single point with band energies (16 atoms, 448 k-points, bands at 309 k-points, spin-polarised): 3.2 min on 16 vCPUs (AMD EPYC).", "r²SCAN single point with density of states (16 atoms, 108 k-points, 864-point k-mesh for the density of states, spin-polarised): 74 s on 16 vCPUs (AMD EPYC).", "r²SCAN+SOC single point with density of states (16 atoms, 108 k-points, 864-point k-mesh for the density of states): 6.5 min on 16 vCPUs (AMD EPYC).", "Together these used 6.5 vCPU-hours."]}}